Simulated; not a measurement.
{"formula": "Ag2CuSbSe4", "space_group": "I-42m", "property": "Mössbauer parameters", "of": {"nucleus": "121Sb"}, "method": {"name": "r²SCAN+rVV10", "program": "dft", "known_error": "In our tests its isomer shifts missed 16 measured ones by 0.5 mm/s on average, and its quadrupole couplings missed 83 measured ones of various elements, three of them Sb's, by 10% in the median."}, "notes": ["The parameters are for atoms at rest. Velocities are for the γ ray of 37.13 keV. The coupling is eQVzz, for the ground level's tabulated quadrupole moment Q of −543 mb (Stone, IAEA, INDC(NDS)-0833, 2021).", "The isomer shift is against InSb, from the density at the nucleus by a straight line that is fitted to the measured shifts of 16 sites. In our tests that line put InSb itself at +0.47 mm/s, and not at zero. How well it ranks similar crystals hasn't been tested.", "Spin–orbit coupling is left out, which can move the gradients at and beside Sb. In our tests it moved some heavy elements' by next to nothing, and Bi's in Bi₂Se₃ by over half.", "The remaining notes are on the crystal's structure and ground state.", "r²SCAN+rVV10 puts Cu's and Ag's filled d levels too high, so such a compound's gap is typically 0.6 to 1.1 eV too narrow, and can close."], "values": {"sites": {"Sb": {"isomer_shift_mm_per_s": -1.13, "quadrupole_coupling_mm_per_s": -0.31, "Vzz_1e21_V_per_m2": 0.71, "asymmetry": 0, "Vzz_axis": "along c"}}}, "structure": {"cell": {"a": 5.709, "c": 12.429}, "sites": [["Ag", "4d", 0, 0.5, 0.25], ["Cu", "2a", 0, 0, 0], ["Sb", "2b", 0, 0, 0.5], ["Se", "8i", 0.2373, 0.2373, 0.1165]], "relaxed_in": "r²SCAN+rVV10", "starting_structure": "a calculated one from the Alexandria database"}, "ground_state": {"method": "r²SCAN+rVV10", "program": "dft", "energy_above_hull_meV_per_atom": 58, "magnetic_order": "none"}, "notes_on_the_results": {"notes": ["By Löwdin's projections, Sb's valence shell holds 1.58 s and 2.56 p electrons, of which the p orbital along the axis of Vzz holds 0.85 electrons, and the two across it 0.85 each on average. These counts move charge from anions to cations, so they compare only between sites with like neighbours, and to about 0.03 electron. In our tests an imbalance of under 0.2 electron followed the gradient poorly. In a few test crystals an s electron was worth about −19 mm/s of shift, and a p electron +1."]}, "run_times": {"this_property": ["r²SCAN+rVV10 single point with electric field gradients, 2 runs (8 atoms): 15 s (972 k-points) and 19 s (2,025 k-points) on 16 vCPUs (AMD EPYC).", "r²SCAN+rVV10 single point (8 atoms, 432 k-points): 37 s on 4 vCPUs (AMD EPYC).", "Together these used 12 vCPU-minutes."]}}